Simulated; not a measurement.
{"formula": "SrS2", "space_group": "I4/mcm", "property": "relaxed structure and formation energy", "method": {"name": "r²SCAN", "program": "our DFT code", "known_error": "On compounds other than oxides and halides in our tests, it missed measured formation enthalpies by 0.06 eV per atom and volumes by 1.6% on average. Its competing phases and elements may have used any of our builds. Put on one zero, their energies agreed within 0.13 meV per atom in nine of ten, but about one magnetic run in fifty ended in another state."}, "notes": ["A learned potential took the relaxation's first steps, and DFT finished it. No distortion of lower symmetry was looked for, except any that an order of spins or orbitals brings, so the crystal may be unstable against one.", "The hull is built from a list of measured and predicted phases of these elements, in the same method. Most of those were relaxed by a learned potential and then loosely by DFT, which in a few left the potential's cell as it was.", "The measured crystal that matches it was made under high pressure, and may be only metastable at normal pressure.", "The gap in r²SCAN is typically 20 to 30% too narrow, by our tests."], "structure": {"cell": {"a": 6.128, "c": 7.683}, "sites": [["Sr", "4a", 0, 0, 0.25], ["S", "8h", 0.1218, 0.6218, 0]], "relaxed_in": "r²SCAN", "before_relaxation": {"source": "a measured one from the Crystallography Open Database", "space_group": "I4/mcm", "cell": {"a": 6.095, "c": 7.616}, "sites": [["Sr", "4a", 0, 0, 0.25], ["S", "8h", 0.122, 0.622, 0]]}}, "values": {"formation_energy_eV_per_atom": -1.621, "energy_above_hull_meV_per_atom": 22, "cohesive_energy_eV_per_atom": 4.19, "band_gap_eV": 1.67, "gap_is_direct": false, "least_direct_gap_eV": 2.46, "density_g_per_cm3": 3.49, "volume_Å3_per_atom": 24.04, "magnetic_order": "none", "dimensions_of_bonding": 3, "is_polar": false, "nearest_neighbours_Å": {"S–S": 2.11, "Sr–S": 3.1}, "neighbours": {"Sr": "8 S at 3.10 Å", "S": "1 S at 2.11 Å and 4 Sr at 3.10 Å"}, "shortest_distances_of_other_pairs_Å": {"Sr–Sr": 3.84}, "lowest_mixture_of_other_formulas": [{"formula": "SrS", "space_group": "Fm-3m", "share_of_atoms": 0.667, "formation_energy_eV_per_atom": -2.464, "structure_is_from": "the Materials Project"}, {"formula": "S", "share_of_atoms": 0.333}], "energy_above_that_mixture_meV_per_atom": 22}, "measured": ["Measured at an unlisted temperature: a = 6.095 Å and c = 7.616 Å (Kawada et al., Acta Crystallographica B 32, 3110, 1976; COD 2107167). That crystal was made under high pressure. The relaxed volume is 2.0% larger. In the measured cell, the relaxed fractional coordinates put every atom within 0.01 Å of its measured place.", "Measured on SrS2 (C2/c): band gap 2.47 eV (nanostructure, diffuse reflectance)."], "notes_on_the_results": {"notes": ["Through its 8 S, Sr shares faces with 2 Sr, edges with 4 Sr, and corners with 8 Sr.", "The formation energy is relative to fcc Sr (ferromagnetic in r²SCAN, unlike the real metal; the moments lower that metal by about 8 meV per Sr atom) and orthorhombic S₈.", "Only estimates put some other structures of this formula higher, so one may still be lower. They rest partly on a stored DFT result in ABINIT's r²SCAN, shifted by a fit to the scale of our DFT code's r²SCAN, and partly on a structure that a learned potential relaxed, and DFT didn't. The nearest are in space groups C2/c and R-3m, and are estimated to lie about 5 and 130 meV per atom higher.", "The relaxed crystal is itself among the listed phases, one from the Materials Project, and the Materials Project or the COD lists a sample in its space group.", "No moments survive from a start with parallel spins.", "The band gap is indirect, from the zone-boundary point k = (0, 0, 1) to a point near k = (0.28, 0.28, 0). The least direct gap lies at Γ. Here k is in the reciprocal axes of the conventional cell."]}, "run_times": {"relaxation_and_ground_state": ["Our DFT code, r²SCAN single point, 2 runs (6 atoms): 6 s (75 k-points, spin-polarised) and 6 s (7×7×7 k-mesh) on 4 vCPUs (AMD EPYC).", "Our DFT code, r²SCAN relaxation (6 atoms, 75 k-points, 4 steps): 5 s on 4 vCPUs (AMD EPYC).", "Our DFT code, r²SCAN single point with band energies, 3 runs (6 atoms, 75 k-points): from 5 s (bands at 15 k-points) to 7 s (bands at 61 k-points) on 4 vCPUs (AMD EPYC), summing to 18 s.", "Together these used 2.3 vCPU-minutes."]}}